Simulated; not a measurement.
{"formula": "PmBiO4", "space_group": "C2/c", "property": "relaxed structure and formation energy", "method": {"name": "r²SCAN", "program": "our DFT code", "known_error": "On compounds of trivalent lanthanides with 4f in the core in our tests, it missed measured volumes by 1.5% and five formation enthalpies by 0.1 eV per atom on average. Its competing phases and elements may have used any of our builds. Put on one zero, their energies agreed within 0.13 meV per atom in nine of ten, but about one magnetic run in fifty ended in another state."}, "notes": ["A learned potential took the relaxation's first steps, and DFT finished it. No distortion of lower symmetry was looked for, except any that an order of spins or orbitals brings, so the crystal may be unstable against one.", "The values with spin–orbit coupling rest on a further run, with no atom moved. All the others leave it out. In our tests on four compounds of Pb, formation energies lay 0.12 eV per atom below measured enthalpies on average without the coupling, and 0.03 below with it.", "The hull is built from a list of measured and predicted phases of these elements, in the same method. Most of those were relaxed by a learned potential and then loosely by DFT, which in a few left the potential's cell as it was.", "The density takes Pm's mass number as 145.", "A label such as O1 counts that element's sites, in the structure's order.", "The formation energy is relative to double hcp Pm, rhombohedral Bi and O₂ molecules.", "Pm is calculated as trivalent, with its 4f electrons held in the core, so their moment and levels are left out. Its PAW file is pslibrary's, regenerated with an added f projector that was set by agreement with VASP.", "Holding 4f in the core leaves false steps in formation energy from one lanthanide to the next. In our tests against measurement, and relative to La₂O₃, the sesquioxides in plain r²SCAN are bound too weakly by 0.4 eV for each Pr, 0.25 for Nd and 0.1 for Sm, and too strongly by up to 0.1 for Tb to Er and 0.2 for Tm. Gd's and Lu's, with 4f in the valence, are 0.15 and 0.2 too weak on that scale. The steps are smaller in alloys. The energy above the hull mostly cancels these steps. A frozen 4f shell overstates the lanthanides' contraction. In our r²SCAN tests against measured cells, insulators' volumes were typically 2% too large with Pr or Nd and 1 to 2% too small with Dy to Tm, against 0.5% too large with Y, La or Lu.", "Promethium has no stable isotope, so this crystal is radioactive.", "The gap in r²SCAN is typically 20 to 30% too narrow, by our tests.", "Its values with spin–orbit coupling are our DFT code's without it, plus the changes that VASP finds in r²SCAN, since our DFT code can't add it with our PAW files that hold 4f electrons in the core."], "caution": "Some of these results are doubtful; see the notes after them.", "structure": {"cell": {"a": 7.336, "b": 11.347, "c": 5.301, "beta": 130.31}, "sites": [["Pm", "4e", 0, 0.1357, 0.25], ["Bi", "4e", 0, 0.6005, 0.25], ["O", "8f", 0.1668, 0.2846, 0.666], ["O", "8f", 0.2399, 0.4718, 0.2248]], "relaxed_in": "r²SCAN", "before_relaxation": {"source": "a calculated one from the Open Quantum Materials Database", "space_group": "C2/c", "cell": {"a": 7.316, "b": 11.305, "c": 5.316, "beta": 130.25}, "sites": [["Pm", "4e", 0, 0.1354, 0.25], ["Bi", "4e", 0, 0.6011, 0.25], ["O", "8f", 0.1701, 0.2813, 0.6696], ["O", "8f", 0.2412, 0.4727, 0.2314]]}}, "values": {"formation_energy_eV_per_atom": -2.154, "energy_above_hull_meV_per_atom": 8, "band_gap_eV": 1.27, "gap_is_direct": false, "least_direct_gap_eV": 1.38, "density_g_per_cm3": 8.25, "volume_Å3_per_atom": 14.02, "magnetic_order_without_4f_moments": "none", "formation_energy_with_spin_orbit_eV_per_atom": -2.09, "band_gap_with_spin_orbit_eV": 1.3, "least_direct_gap_with_spin_orbit_eV": 1.4, "dimensions_of_bonding": 3, "is_polar": false, "nearest_neighbours_Å": {"Bi–O": 2.03, "Pm–O": 2.36}, "neighbours": {"Pm": "8 O at 2.36 to 2.60 Å", "Bi": "6 O (2 at 2.03, 2 at 2.09 and 2 at 2.36 Å)", "O1": "1 Bi at 2.03 Å and 2 Pm at 2.36 and 2.39 Å", "O2": "2 Bi at 2.09 and 2.36 Å and 2 Pm at 2.45 and 2.60 Å"}, "shortest_distances_of_other_pairs_Å": {"Bi–Bi": 3.5, "Pm–Bi": 3.69, "Pm–Pm": 3.83}, "lowest_mixture_of_other_formulas": [{"formula": "Pm3BiO7", "space_group": "Cmcm", "share_of_atoms": 0.611, "formation_energy_eV_per_atom": -2.902, "structure_is_from": "Alexandria"}, {"formula": "BiO2", "space_group": "C2/c", "share_of_atoms": 0.333, "formation_energy_eV_per_atom": -1.1, "structure_is_from": "the Materials Project"}, {"formula": "O2", "space_group": "C2/m", "share_of_atoms": 0.056, "formation_energy_eV_per_atom": -0.028, "structure_is_from": "the Materials Project"}], "energy_above_that_mixture_meV_per_atom": -12}, "notes_on_the_results": {"notes": ["Through its 8 O, Pm shares edges with 4 Pm and 4 Bi, and corners with 4 Bi. Through its 6 O, Bi shares edges with 4 Pm and 2 Bi, and corners with 4 Pm.", "The crystal lies 8 meV per atom above another structure of this formula, one built by analogy with a form of PrBiO₄, in space group P2_1/c. That structure has a formation energy of −2.162 eV per atom and 14.2 Å³ per atom, and is listed with 24 atoms in its primitive cell. On its own mesh of k-points, that structure's gap is 1.4 eV in r²SCAN.", "The relaxed crystal is itself among the listed phases, one built by analogy with a form of SmBiO₄.", "No moments survive from a start with parallel spins.", "The band gap is indirect, from the zone-boundary point k = (0, 1, 0) to Γ. The least direct gap lies at Γ. Here k is in the reciprocal axes of the conventional cell.", "In VASP's r²SCAN, the gap with spin–orbit coupling is 1.29 eV, against 1.27 eV without it."]}, "run_times": {"relaxation_and_ground_state": ["The learned potential PET-OMat, first guess at the structure, which DFT may not use (12 atoms): 9 s on 4 vCPUs (AMD EPYC).", "Our DFT code, r²SCAN single point, 2 runs (12 atoms): 14 s (60 k-points, spin-polarised) and 19 s (224 k-points) on 4 vCPUs (Intel Xeon).", "Our DFT code, r²SCAN relaxation (12 atoms, 60 k-points, 9 steps): 18 s on 4 vCPUs (Intel Xeon).", "Our DFT code, r²SCAN single point with band energies (12 atoms, 60 k-points, bands at 121 k-points): 12 s on 16 vCPUs (Intel Xeon).", "Our DFT code, r²SCAN single point with band energies (12 atoms, 60 k-points, bands at 19 k-points): 9 s on 4 vCPUs (Intel Xeon)."]}}